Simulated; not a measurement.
{"formula": "KIn2Sn2Cl7", "space_group": "Imm2", "property": "orbital make-up of the electronic states", "method": {"name": "r²SCAN+rVV10, with Löwdin's projections of the states", "program": "our DFT code", "known_error": "In our tests on 61 crystals, our DFT code and VASP agreed within 0.05 eV on a centre and 1 point on a share nine times in ten, but another choice of orbitals often changes a share by 10 to 60% of itself, and typically moves a centre by 0.1 eV, or by 0.3 for an early metal's d and 0.7 for a metal's p."}, "notes": ["Our DFT code projects the states on free atoms' orbitals, made orthogonal by Löwdin's method, and our own script averages over energy, so counts and shares are approximate.", "A shell's centre is the mean energy of the middle 80% of its filled states, over all its element's atoms, and its marks are the means around their 10% and 90% points. Its count includes its share of the bonds, so a formally empty shell has one too.", "Energies are from the valence-band top, and states are counted down to −17 eV. A shell may have gaps between its marks, so its centre is a mean and needn't be a level. Weight in a distant band can pull a mark far out, and the centre too.", "The shares of the highest filled and the lowest empty state are means over any states that are degenerate with them. Those within 0.3 eV can differ, since a flatter band nearby can outweigh that state.", "The rest of the states lies in shells that aren't named, such as most elements' outer s, or in no orbital, as between the atoms. Most metals' empty p shells aren't projected on, so their neighbours' counts and shares take in part of that weight.", "These states are calculated without spin–orbit coupling, which would split In 5p and Sn 5p.", "The remaining notes are on the crystal's structure and ground state.", "The gap of a halide in r²SCAN+rVV10 is typically 25 to 35% too narrow, by our tests.", "With spin–orbit coupling a gap in r²SCAN+rVV10 is usually too narrow, so it needn't be nearer the real one than the gap without."], "structure": {"cell": {"a": 5.469, "b": 23.235, "c": 6.128}, "sites": [["K", "2a", 0, 0, 0], ["In", "4d", 0, 0.2908, 0.5311], ["Sn", "4d", 0, 0.3891, 0.93], ["Cl", "2b", 0, 0.5, 0.8115], ["Cl", "4d", 0, 0.1034, 0.4052], ["Cl", "4d", 0, 0.2651, 0.082], ["Cl", "4d", 0, 0.4168, 0.3312]], "relaxed_in": "r²SCAN+rVV10", "starting_structure": "a calculated one from the Alexandria database"}, "values": {"filled_shells": {"K 3p": {"electrons_per_atom": 6.0, "centre_eV": -13.83, "lower_mark_eV": -13.9, "upper_mark_eV": -13.8}, "In 5s": {"electrons_per_atom": 1.8, "centre_eV": -2.96, "lower_mark_eV": -5.5, "upper_mark_eV": -0.6}, "In 5p": {"electrons_per_atom": 0.8, "centre_eV": null, "lower_mark_eV": null, "upper_mark_eV": -1.9}, "Sn 5s": {"electrons_per_atom": 1.8, "centre_eV": -5.52, "lower_mark_eV": -9.4, "upper_mark_eV": -0.8}, "Sn 5p": {"electrons_per_atom": 1.5, "centre_eV": null, "lower_mark_eV": null, "upper_mark_eV": -1.9}, "Cl 3p": {"electrons_per_atom": 5.5, "centre_eV": -3.47, "lower_mark_eV": -5.2, "upper_mark_eV": -2.2}}, "shares_within_0.3_eV_of_the_valence_band_top_percent": {"Cl 3p": 41, "In 5s": 27, "Sn 5s": 24, "Sn 5p": 4, "In 5p": 2, "the rest": 2}, "shares_within_0.3_eV_of_the_conduction_band_bottom_percent": {"Sn 5p": 37, "In 5p": 36, "Cl 3p": 9, "Sn 5s": 3, "In 5s": 2, "the rest": 12}, "shares_of_the_highest_filled_state_percent": {"Cl 3p": 42, "In 5s": 27, "Sn 5s": 24, "In 5p": 3, "Sn 5p": 2, "the rest": 2}, "shares_of_the_lowest_empty_state_percent": {"In 5p": 40, "Sn 5p": 38, "Cl 3p": 6, "Sn 5s": 2, "In 5s": 1, "the rest": 14}}, "ground_state": {"method": "r²SCAN+rVV10", "program": "our DFT code", "energy_above_hull_meV_per_atom": 114, "magnetic_order": "none"}, "notes_on_the_results": {"notes": ["Part of In 5p lies far down, among the s bands, which pull its lower mark down to −15.8 eV, and can pull its centre too, which comes out at −5.55 eV, so neither is given as a value.", "Part of Sn 5p lies far down, among the s bands, which pull its lower mark down to −15.7 eV, and can pull its centre too, which comes out at −5.72 eV, so neither is given as a value.", "The highest energy at which K 3p holds most of the states is −13.78 eV, and the next band begins 5.50 eV above that."]}, "run_times": {"this_property": ["Our DFT code, r²SCAN+rVV10 single point with density of states (12 atoms, 5×5×5 k-mesh, 11×11×11 k-mesh for the density of states): 1.8 min on 16 vCPUs (Intel Xeon)."]}}